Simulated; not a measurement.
{"formula": "Ru", "space_group": "P6_3/mmc", "property": "sound speeds, the Debye temperature, and rough estimates of the thermal conductivity", "method": {"name": "Christoffel's equation for sound, starting from the crystal as relaxed in BLYP", "program": "dft", "run_in": "BLYP", "by_quantity": ["Debye temperature, longitudinal speed of sound, transverse speed of sound: BLYP, from the elastic constants"], "in_general": "The elastic constants, from strained cells in the ground state's own method, give the speeds and the Debye temperature. Cahill's model gives the conductivity of a glass, and Slack's formula a rough one for the crystal, with no scattering calculated and the anharmonicity guessed from Poisson's ratio. In our test on 51 measured crystals, with r²SCAN's elastic constants, Slack's was typically off by a factor of 2.6, either way. The ground state's own program gives the stresses. Our own scripts fit the elastic constants to them, and apply the published formulas."}, "structure": {"cell": {"a": 2.767, "c": 4.351}, "sites": [["Ru", "2c", "1/3", "2/3", 0.25]], "relaxed_in": "BLYP", "starting_structure": "a measured one from the Crystallography Open Database"}, "values": {"longitudinal_sound_speed_of_a_polycrystal_in_km/s": 6.48, "shear_sound_speed_of_a_polycrystal_in_km/s": 3.75, "Debye_mean_of_the_sound_speeds_in_km/s": 4.16, "highest_sound_speed_in_any_direction_in_km/s": 6.84, "lowest_sound_speed_in_any_direction_in_km/s": 3.66, "acoustic_impedance_of_a_polycrystal_in_MRayl": 75.4, "Debye_temperature_from_the_elastic_constants_in_K": 509, "least_lattice_thermal_conductivity_at_300_K_by_Cahill's_model_in_W/(m_K)": 1.11, "lattice_thermal_conductivity_at_300_K_by_Slack's_formula_in_W/(m_K)": null}, "notes_on_the_results": {"notes": ["Sound, from the elastic constants by the DFT code's BLYP: in a polycrystal 6.48 km/s lengthwise and 3.75 in shear, from a bulk modulus of 271 GPa, a shear modulus of 163 GPa and a density of 11.64 g/cm³. Its acoustic impedance is 75.4 MRayl.", "The three waves' speeds in km/s are 6.43, 3.72 and 3.66 along a; 6.84, 3.66 and 3.66 along c. Over all directions they range from 3.66 to 6.84.", "Debye temperature: 509 K, from a mean speed of 4.16 km/s, which is over the single crystal's directions and weights the slowest waves most.", "Cahill's model gives 1.11 W/(m K) at 300 K for the conductivity that its lattice would have as a glass, which is roughly the least that it could have.", "In BLYP it is a metal, whose electrons carry and scatter heat, so Slack's estimate is left out."]}, "run_times": {"this_calculation": ["BLYP relaxation in a fixed cell for the elastic constants, 2 runs (2 atoms, 15,979 k-points, 1 step): 3 to 4 s each on 4 vCPUs (AMD EPYC).", "BLYP relaxation in a fixed cell for the elastic constants, 2 runs (2 atoms, 15,979 k-points, 3 steps): 13 to 17 s each on 16 vCPUs (AMD EPYC).", "Together these used 8.5 vCPU-minutes."]}}